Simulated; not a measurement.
{"material": "amorphous SiO₂/largely crystalline HfO₂ with an oxide layer of 50% Dy and 50% Po", "family": "dipole layers between amorphous silica and largely crystalline hafnia", "design": {"dopant": "Dy", "codopant": "Po", "share": 50}, "added_cations_1e14_per_cm2": {"Dy": 3.63, "Po": 3.63}, "method": "Learned potentials made this structure. NEP89 quenched the two films, and PET-MAD relaxed them, and then, with every mass set to 25 u, melted the middle of the stack at 5000 K, held it at 3200 K for 4.5 ps, cooled it to 1400 K in 9 ps and then to 100 K, and relaxed it. r²SCAN in our DFT code at 500 eV (PAW, Γ point, dipole correction) then relaxed it for up to 12 steps, towards 0.12 eV/Å. Atoms tagged 0 stayed where the potentials put them, and those tagged 2 moved as one body. The undoped stacks' and crystalline oxides' values were calculated beforehand in our DFT code, with the same PAW files. A threshold shift is the vacuum step of a blank, which is the same stack with a layer of HfO₂, less this stack's. The learned potential is poor for open 4f shells, so it melted Y in place of Dy, and only the DFT relaxation tells the two apart. There Dy is trivalent, with its 4f electrons held in the core, so their levels are left out of the gap.", "check_against_measurements": "This method missed its check: for six elements, differences between mean shifts were 0.32 V off, where 0.25 was allowed and predicting no change gives 0.44. That supports a large change's direction, and not its size. The other quantities are unchecked. Measured with Dy alone, in other stacks: about −0.25 V from a 1 nm cap, of which an unknown share reached the interface (Van Elshocht et al., Journal of Vacuum Science and Technology B 27, 209, 2009). No measured shift was compared for Po.", "limits": "There is no silicon channel, gate metal or fixed charge, and the layer was put at the interface by hand. The potentials have no explicit long-range electrostatics. PET-MAD's energies favour large dipoles more than r²SCAN's do, so it probably exaggerates differences between layers. The slab's free faces can set its gap. The melt's height is fixed by an assumed volume for each oxide, which the added thickness mostly repeats.", "note": "This is one small glass. Its step scatters from glass to glass by 0.6 to 1.2 V, depending on the layer, so only the mean of many is a prediction. A state's shares are as our DFT code divides it among the atoms, and another division would give other shares.", "caution": "Some of these results are doubtful; see the notes after them.", "zero_of_the_shifts": "The blank only adds HfO₂ to HfO₂, which should shift nothing, yet its vacuum step lies 0.26 ± 0.05 V from that of the stack with no layer, for an unknown cause. So the zero of these shifts is unsure by about that much, and those from the blank were mostly more negative than the measured ones.", "threshold_shift_of_all_cells_V": {"mean": -0.681, "standard_error": 0.073, "cells": 126, "mean_from_the_stack_with_no_layer": -0.402}, "r2SCAN": {"vacuum_step_hafnia_less_silica_eV": -1.859, "slab_gap_eV": 1.827, "highest_filled_state_shares": {"O": 0.87, "Si": 0.02, "Hf": 0.01, "Po": 0.09, "Dy": 0.01}, "lowest_empty_state_shares": {"O": 0.47, "Si": 0.0, "Hf": 0.07, "Po": 0.45, "Dy": 0.0}, "threshold_shift_V": 0.688, "largest_force_left_eV_per_angstrom": 1.274, "dopants": {"Dy": {"effective_coordination_number": 5.94, "oxygen_bond_angstrom": 2.291, "share_of_its_oxygens_on_Si": 0.29, "share_of_its_oxygens_on_Hf": 0.57}, "Po": {"effective_coordination_number": 3.78, "oxygen_bond_angstrom": 2.089, "share_of_its_oxygens_on_Si": 0.31, "share_of_its_oxygens_on_Hf": 0.5}}, "Si_O_Si_bridges": 45, "oxygens_on_one_Si": 7, "O_O_bonds": 0}, "structure_from_the_learned_potentials": {"cell_angstrom": [10.5, 10.5, 29.0], "elements": "O O O O O Si Si O O O O O O O Si O O Si O O O Si Si Si Si O O Si O O O Si O Si O O O O O O O Si O O O Si O Si O O Si Si O O Si O Si O O Si Si O O O Si O Si O O Si O Si Hf Hf Hf Hf Hf O O O O Hf O O Hf O Hf Hf Hf O O O O Hf O Hf O O O O O O O O O O O O O O O Hf Hf O Hf O Hf O O O Hf O Hf O O O O Hf O Hf O Hf Hf Hf O O O O O O O O O Hf Po O O O Dy O Dy O O Dy O Dy Po O O O Po O Po O O O", "tags": "1110111100111110000111101000101100000110110110000100000100101100011000012121212121222121221112221112222122112112122122121111221111112122122122111111111111111111111111", "positions_angstrom": [[0.76, 0.704, 14.498], [0.072, 3.602, 11.35], [2.212, 7.978, 10.553], [6.349, 4.383, 5.584], [6.981, 8.975, 9.126], [4.576, 7.448, 12.807], [1.293, 4.639, 11.289], [5.204, 6.772, 11.454], [3.03, 7.819, 5.936], [0.044, 4.913, 8.314], [10.259, 0.431, 9.596], [7.59, 2.392, 12.107], [7.86, 10.234, 11.352], [7.24, 4.992, 11.211], [1.72, 7.388, 11.999], [4.617, 9.996, 6.105], [5.6, 1.878, 5.59], [1.66, 4.864, 8.371], [2.139, 3.711, 7.338], [0.759, 6.138, 11.672], [7.617, 7.609, 11.316], [6.605, 3.5, 11.417], [2.47, 8.953, 9.273], [7.954, 4.515, 5.848], [6.628, 6.415, 10.778], [3.749, 8.804, 8.285], [10.024, 2.492, 7.27], [2.183, 3.877, 5.718], [6.299, 2.956, 9.922], [4.959, 3.397, 7.664], [1.049, 8.332, 13.13], [10.35, 1.947, 10.352], [3.728, 3.622, 5.288], [8.817, 10.15, 5.984], [9.662, 0.844, 5.253], [1.021, 2.878, 5.122], [1.15, 9.013, 8.283], [2.134, 4.755, 9.887], [6.467, 6.463, 9.163], [2.187, 6.271, 7.776], [2.351, 4.183, 12.42], [2.759, 1.327, 10.506], [5.723, 0.973, 8.063], [9.446, 8.54, 9.801], [2.77, 10.343, 9.967], [6.803, 7.678, 8.135], [1.872, 5.429, 5.309], [10.202, 9.527, 8.767], [5.679, 7.827, 6.966], [5.317, 3.856, 15.548], [5.149, 3.364, 6.036], [10.038, 2.383, 5.642], [9.385, 9.998, 7.486], [8.171, 4.303, 7.464], [5.798, 0.552, 6.481], [3.987, 2.088, 9.816], [9.48, 3.697, 8.212], [8.848, 3.365, 5.102], [9.906, 1.299, 11.857], [4.233, 8.568, 6.771], [7.988, 8.919, 10.419], [9.206, 2.834, 9.539], [7.244, 10.468, 6.101], [8.555, 5.945, 5.332], [9.135, 7.288, 6.051], [1.455, 2.121, 10.046], [5.253, 2.332, 8.864], [8.223, 7.359, 7.41], [0.26, 7.228, 6.229], [1.817, 6.752, 6.264], [8.934, 8.699, 5.25], [8.374, 0.967, 12.288], [0.946, 1.286, 23.462], [4.78, 4.918, 19.678], [3.54, 3.036, 22.377], [0.685, 8.188, 15.112], [8.789, 6.536, 22.354], [4.137, 9.58, 17.748], [2.424, 4.785, 22.081], [4.619, 6.806, 17.732], [7.669, 4.787, 22.069], [4.286, 1.318, 19.653], [4.911, 3.04, 23.85], [7.353, 10.03, 23.887], [6.205, 1.284, 23.473], [9.222, 8.882, 15.125], [3.541, 6.538, 22.374], [9.894, 0.983, 19.751], [8.787, 10.036, 22.353], [2.098, 3.034, 23.898], [3.747, 4.447, 18.001], [4.652, 1.153, 15.842], [8.746, 2.71, 20.064], [6.206, 4.786, 23.47], [10.156, 3.036, 23.829], [0.95, 4.783, 23.464], [9.974, 3.253, 14.847], [2.496, 7.983, 15.967], [3.801, 9.96, 20.257], [4.95, 1.292, 21.891], [4.951, 8.286, 21.89], [7.354, 6.536, 23.884], [2.096, 6.536, 23.89], [3.079, 1.472, 18.041], [7.67, 8.285, 22.066], [10.198, 1.289, 21.872], [3.882, 3.152, 20.3], [8.517, 4.174, 17.13], [10.198, 8.29, 21.874], [3.542, 6.512, 20.236], [6.011, 1.408, 18.731], [6.207, 8.283, 23.468], [10.349, 4.487, 16.362], [7.354, 3.037, 23.886], [0.95, 8.287, 23.461], [1.113, 0.151, 19.434], [3.539, 10.039, 22.373], [4.91, 10.039, 23.845], [7.648, 6.616, 15.787], [2.095, 10.037, 23.894], [3.249, 3.031, 16.559], [6.175, 6.851, 19.922], [2.727, 6.344, 17.042], [2.888, 2.545, 14.539], [10.157, 6.537, 23.828], [4.91, 6.538, 23.85], [0.309, 6.319, 15.639], [4.567, 8.189, 19.292], [8.209, 0.744, 13.87], [2.11, 10.008, 17.883], [6.429, 9.123, 18.674], [7.735, 2.699, 18.255], [8.787, 3.037, 22.354], [7.659, 8.163, 19.847], [2.422, 1.288, 22.079], [10.198, 4.784, 21.876], [6.393, 4.252, 18.703], [2.425, 8.29, 22.08], [4.948, 4.791, 21.891], [8.7, 9.955, 20.234], [10.154, 10.042, 23.827], [7.669, 1.285, 22.075], [6.468, 9.277, 15.712], [5.839, 0.065, 17.037], [3.67, 0.272, 13.834], [9.254, 6.965, 19.727], [0.64, 9.731, 16.618], [2.132, 8.078, 18.726], [9.475, 0.606, 15.749], [9.363, 1.374, 17.908], [6.439, 2.258, 14.433], [4.553, 9.036, 12.833], [3.068, 6.793, 12.782], [6.189, 5.389, 16.751], [2.709, 1.212, 12.145], [3.964, 4.704, 13.729], [7.429, 8.056, 14.462], [7.294, 1.519, 16.465], [1.302, 3.271, 16.872], [1.006, 5.724, 18.182], [0.901, 6.8, 19.875], [2.905, 5.035, 15.634], [0.96, 2.456, 13.508], [5.322, 1.007, 13.164], [5.294, 6.715, 14.077], [5.54, 3.68, 12.615]]}, "structure_after_r2SCAN": {"cell_angstrom": [10.5, 10.5, 29.0], "elements": "O O O O O Si Si O O O O O O O Si O O Si O O O Si Si Si Si O O Si O O O Si O Si O O O O O O O Si O O O Si O Si O O Si Si O O Si O Si O O Si Si O O O Si O Si O O Si O Si Hf Hf Hf Hf Hf O O O O Hf O O Hf O Hf Hf Hf O O O O Hf O Hf O O O O O O O O O O O O O O O Hf Hf O Hf O Hf O O O Hf O Hf O O O O Hf O Hf O Hf Hf Hf O O O O O O O O O Hf Po O O O Dy O Dy O O Dy O Dy Po O O O Po O Po O O O", "tags": "1110111100111110000111101000101100000110110110000100000100101100011000012121212121222121221112221112222122112112122122121111221111112122122122111111111111111111111111", "positions_angstrom": [[0.898, 0.428, 14.37], [0.124, 3.504, 11.378], [2.338, 7.826, 10.46], [6.349, 4.383, 5.584], [6.984, 8.953, 9.144], [4.754, 7.185, 12.928], [1.315, 4.571, 11.284], [5.365, 6.482, 11.592], [3.03, 7.819, 5.936], [0.044, 4.913, 8.314], [10.223, 0.419, 9.588], [7.726, 2.293, 12.006], [7.931, 10.134, 11.347], [7.441, 4.892, 11.086], [1.88, 7.31, 11.928], [4.617, 9.996, 6.105], [5.6, 1.878, 5.59], [1.66, 4.864, 8.371], [2.139, 3.711, 7.338], [0.852, 6.076, 11.74], [7.672, 7.523, 11.287], [6.769, 3.426, 11.337], [2.473, 8.913, 9.254], [7.954, 4.515, 5.848], [6.734, 6.298, 10.744], [3.749, 8.804, 8.285], [10.024, 2.492, 7.27], [2.183, 3.877, 5.718], [6.313, 2.904, 9.891], [4.959, 3.397, 7.664], [1.314, 8.41, 12.954], [10.368, 1.928, 10.322], [3.728, 3.622, 5.288], [8.817, 10.15, 5.984], [9.662, 0.844, 5.253], [1.021, 2.878, 5.122], [1.15, 9.013, 8.283], [2.14, 4.726, 9.885], [6.454, 6.448, 9.158], [2.187, 6.271, 7.776], [2.385, 4.05, 12.368], [2.735, 1.303, 10.45], [5.723, 0.973, 8.063], [9.481, 8.492, 9.779], [2.732, 10.267, 10.045], [6.803, 7.678, 8.135], [1.872, 5.429, 5.309], [10.202, 9.527, 8.767], [5.679, 7.827, 6.966], [5.257, 3.561, 15.461], [5.149, 3.364, 6.036], [10.038, 2.383, 5.642], [9.385, 9.998, 7.486], [8.171, 4.303, 7.464], [5.798, 0.552, 6.481], [3.971, 2.044, 9.769], [9.48, 3.697, 8.212], [8.848, 3.365, 5.102], [10.016, 1.206, 11.837], [4.233, 8.568, 6.771], [8.025, 8.843, 10.395], [9.216, 2.838, 9.551], [7.244, 10.468, 6.101], [8.555, 5.945, 5.332], [9.135, 7.288, 6.051], [1.449, 2.087, 9.917], [5.243, 2.317, 8.842], [8.223, 7.359, 7.41], [0.26, 7.228, 6.229], [1.817, 6.752, 6.264], [8.934, 8.699, 5.25], [8.481, 0.87, 12.228], [1.187, 1.038, 23.252], [4.96, 4.698, 19.502], [3.782, 2.788, 22.167], [0.829, 8.411, 14.919], [9.03, 6.288, 22.144], [4.331, 9.68, 17.714], [2.665, 4.537, 21.871], [4.595, 6.968, 17.367], [7.91, 4.539, 21.859], [4.379, 1.046, 19.338], [5.152, 2.792, 23.64], [7.594, 9.782, 23.677], [6.446, 1.036, 23.263], [9.349, 8.787, 14.835], [3.782, 6.29, 22.164], [10.055, 0.806, 19.526], [9.028, 9.788, 22.143], [2.339, 2.786, 23.688], [3.818, 4.572, 17.855], [5.043, 0.48, 15.274], [8.906, 2.507, 19.905], [6.447, 4.538, 23.26], [10.397, 2.788, 23.619], [1.191, 4.536, 23.254], [10.078, 3.084, 14.795], [2.603, 8.384, 15.942], [3.978, 9.73, 20.114], [5.192, 1.044, 21.682], [5.192, 8.038, 21.68], [7.596, 6.288, 23.675], [2.337, 6.288, 23.681], [3.308, 1.429, 17.617], [7.911, 8.037, 21.856], [10.439, 1.041, 21.662], [4.093, 2.906, 20.05], [8.878, 4.02, 17.188], [10.44, 8.042, 21.664], [3.724, 6.322, 20.023], [6.159, 1.234, 18.581], [6.448, 8.036, 23.259], [10.408, 4.531, 16.137], [7.595, 2.789, 23.677], [1.191, 8.039, 23.251], [1.396, 0.264, 19.126], [3.78, 9.791, 22.163], [5.151, 9.791, 23.635], [7.894, 6.208, 15.582], [2.336, 9.789, 23.684], [3.253, 3.14, 16.488], [6.308, 6.591, 19.605], [2.648, 6.502, 16.767], [2.982, 2.462, 14.533], [10.398, 6.289, 23.618], [5.151, 6.29, 23.64], [0.698, 6.497, 15.532], [4.728, 8.033, 19.092], [8.248, 0.646, 13.798], [2.228, 9.896, 17.572], [6.586, 8.977, 18.593], [7.847, 2.608, 18.102], [9.028, 2.789, 22.144], [7.812, 7.918, 19.686], [2.664, 1.04, 21.869], [10.439, 4.536, 21.666], [6.424, 4.132, 18.265], [2.666, 8.042, 21.87], [5.19, 4.543, 21.681], [8.992, 9.666, 20.015], [10.395, 9.794, 23.617], [7.91, 1.038, 21.866], [6.855, 8.839, 15.901], [6.087, -0.141, 16.905], [3.942, 0.029, 13.626], [9.391, 6.668, 19.726], [0.529, 9.714, 16.591], [2.209, 8.039, 18.584], [9.564, 0.646, 15.619], [9.372, 1.175, 17.753], [6.471, 2.068, 14.249], [4.981, 8.762, 13.059], [3.195, 6.71, 12.772], [5.925, 5.429, 16.381], [2.69, 1.231, 12.084], [4.036, 4.438, 13.601], [7.634, 7.797, 14.423], [7.35, 1.448, 16.303], [1.339, 3.393, 16.769], [1.051, 5.733, 17.98], [1.068, 6.652, 19.732], [3.107, 5.129, 15.478], [1.136, 2.246, 13.415], [5.364, 0.958, 12.734], [5.345, 6.382, 14.222], [5.758, 3.627, 12.58]]}, "notes_on_the_results": {"known_limit": "Where our DFT code holds a lanthanide's 4f shell in the core, it uses pslibrary's PAW files with an added f projector. That projector was set by agreement with VASP, so a repeat in VASP isn't wholly independent. "}, "run_times": ["melt and quench of 2 cells with the learned potential PET-MAD, 64 runs (166 atoms): 2,064 to 7,037 s each on 4 vCPUs (AMD EPYC, Intel Xeon).", "r²SCAN relaxation in our DFT code, 128 runs (166 atoms): 518 to 2,985 s each on 16 vCPUs (AMD EPYC, Intel Xeon).", "HSE06 single point in our DFT code, 4 runs (166 atoms): 875 to 1,582 s each on 16 vCPUs (AMD EPYC, Intel Xeon)."]}